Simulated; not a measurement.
{"formula": "BiAs3Se6", "space_group": "P2_1/m", "property": "effective masses", "method": {"name": "r²SCAN+rVV10 without spin–orbit coupling or phonons, as the bare bands' conductivity masses, averaged over each edge's carriers at 300 K", "program": "The DFT code and BoltzTraP2 26.3.1", "known_error": "In our tests against HSE06 with spin–orbit coupling, r²SCAN's mean masses were 8% off for the electrons of 12 semiconductors and 13% off for the holes of nine, which were mostly too light."}, "notes": ["A carrier's mass is the harmonic mean over directions.", "The distance to the next band is the least at one k-point, among the states within 0.1 eV of the edge.", "Spin–orbit coupling on its heavy atoms can change the masses markedly.", "Coordinates of k are in the reciprocal axes of the conventional cell.", "The remaining notes are on the crystal's structure and ground state.", "With spin–orbit coupling a gap in r²SCAN+rVV10 is usually too narrow, so it needn't be nearer the real one than the gap without."], "caution": "The crystal's structure or ground state is in some doubt; see the notes after the results.", "values": {"electron_mass_mₑ": 0.27, "electron_masses_by_direction_mₑ": {"along b": 0.13, "at 9° from the normal to the bc plane": 0.38, "at 9° from c": 1.4}, "electron_density_of_states_mass_mₑ": 0.63, "effective_density_of_conduction_states_at_300_K_per_cm3": 1.2e+19, "conduction_bottom_at": "near k = (0.02, 0, 0.24)", "distance_to_the_next_conduction_band_eV": 0.13, "hole_mass_mₑ": 0.74, "hole_masses_by_direction_mₑ": {"along b": 0.44, "at 16° from a": 0.64, "at 16° from the normal to the ab plane": 4.2}, "hole_density_of_states_mass_mₑ": 1.6, "effective_density_of_valence_states_at_300_K_per_cm3": 5.2e+19, "valence_top_at": "near k = (0.51, 0.16, −0.43)", "distance_to_the_next_valence_band_eV": 0.21}, "structure": {"cell": {"a": 11.719, "b": 3.839, "c": 12.047, "beta": 108.46}, "sites": [["Bi", "2e", 0.1729, 0.25, 0.5016], ["As", "2e", 0.3637, 0.25, 0.9472], ["As", "2e", 0.5997, 0.25, 0.6326], ["As", "2e", 0.9162, 0.25, 0.1572], ["Se", "2e", 0.1398, 0.25, 0.9868], ["Se", "2e", 0.2478, 0.25, 0.2969], ["Se", "2e", 0.5604, 0.25, 0.8958], ["Se", "2e", 0.6031, 0.25, 0.4345], ["Se", "2e", 0.7398, 0.25, 0.2204], ["Se", "2e", 0.9836, 0.25, 0.6299]], "relaxed_in": "r²SCAN+rVV10", "starting_structure": "a calculated one from the Alexandria database"}, "ground_state": {"method": "r²SCAN+rVV10", "program": "dft", "energy_above_hull_meV_per_atom": 34, "magnetic_order": "none"}, "notes_on_the_results": {"notes": ["The remaining notes are on the crystal's structure and ground state.", "The ground state's band edges weren't searched for again with spin–orbit coupling, so its gap with that may be too wide.", "Spin–orbit coupling narrows the gap in r²SCAN+rVV10 little, if at all. In our tests on such compounds of Pb, Bi or Po, that gap was typically 20 to 30% narrower than HSE06's, which may itself be too wide."]}, "run_times": {"this_property": ["r²SCAN+rVV10 single point with band energies, 7 runs (20 atoms, 48 k-points): from 11 s (bands at 2 k-points) to 68 s (bands at 320 k-points) on 16 vCPUs (AMD EPYC), summing to 5.4 min.", "BoltzTraP2, band interpolation and Boltzmann transport (20 atoms, 7 bands, 699 irreducible k-points): 17 s on 4 vCPUs (AMD EPYC).", "Together these used 88 vCPU-minutes."]}}